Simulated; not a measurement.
{"step": "CH3CH* → CH3C* + H*", "face": "NiSi₂(111)", "about": "Part of a network of reactions for the thermal atomic layer deposition of NiSi2 on itself. The slab was cut from the crystal at rev-vdW-DF2's lattice (a = 5.437 Å), and is 10.9 Å thick, with its lowest 50% of atoms held and Si outermost. In rev-vdW-DF2 it had the lowest surface energy of 18 endings of 9 low-index faces that aren't polar, each in its smallest cell, at chemical potentials midway between those of the film's equilibria with its two neighbouring solids. In rev-vdW-DF2's tests of this slab with Cl, CO and an adatom, a finer k-mesh than the energies' moved an energy of adsorption by up to 0.02 eV (2.5%), a wider cell (where the site was the same) by 0.009 eV (1.1%), and more held layers by 0.01 eV (1.2%), where the percentages are of those energies' mean size.", "method": "Plane-wave PAW DFT in our DFT code. rev-vdW-DF2 made the structures and vibrations, from starts that learned potentials proposed, and r²SCAN+rVV10, optB88-vdW and RPBE are single points on those structures. optB88-vdW is close kin to rev-vdW-DF2, so their agreement shows little, and RPBE has no dispersion, so it binds large fragments too weakly. A star marks what is adsorbed. Each fragment is alone in its cell on a clean face, where a film that grows is crowded and rough. Energies are electronic, with no zero-point energy unless they say so. The slab is Ni36Si72, with its lowest 54 atoms held, in a cell of 1.15 nm² by 27.5 Å, with a dipole correction. Its k-mesh is 2×2 shifted for structures and 3×3 shifted for energies, which are extrapolated from a Gaussian smearing of 0.2 eV. Each energy had a search for lower electronic states. rev-vdW-DF2's also tested for a magnet, and the other methods have spin only where it found one. Wavenumbers are with the slab held still, so by the reduced mass the stretch of a bond to one of its atoms is too low, by up to about half where that atom is much the lighter. Reactants and products are each at their lowest found, and apart, from runs that aren't among those timed here. Atoms count as bonded within 1.22 times the sum of their covalent radii plus 0.1 Å, and hollows of different stacking aren't told apart.", "search": "The learned potential PET-MAD began 18 scans and 40 guesses with the bonds half made, and refined the lowest, which it also tried at 24 other places. Another learned potential climbed from 32 copies of the lowest tops. DFT tried 3 of the lowest paths, and a lower one may exist. Moves between sites and conformers are taken to be faster than the step. One calculator jumped between all these structures, which is the likely cause of any warning on its trajectory's energy.", "known_errors": ["Against 15 barriers of small molecules on Ru, Rh, Ir and NiAl, derived from measurements (three are those of functionals that match molecular beams, one of them RPBE), the mean absolute error was 0.41 eV (46% of the mean size) in rev-vdW-DF2, 0.50 (55%) in r²SCAN+rVV10, 0.35 (39%) in optB88-vdW and 0.16 (18%) in RPBE. On average rev-vdW-DF2 put the 7 from the gas 0.56 eV (77%) too low, the 5 splittings on the surface 0.29 eV (31%) too low and the 3 recombinations 0.28 eV (22%) too high. In rev-vdW-DF2, 29 differences between them of over 0.2 eV (0.87 on average) were 58% off, and 86% had the right sign. So rev-vdW-DF2 missed our pass mark (0.2 eV and 25%, with differences under 50% off and 85% right in sign). RPBE met it. Trends between faces are barely tested. No measured case had a halogen, a precursor or a large ligand, or was on Mo or a silicide.", "A random 162 steps were searched again on PET-MAD alone, about three times as hard and from another seed. In rev-vdW-DF2 its top was over 0.1 eV lower (about 14% of a typical barrier) in 24, and that much higher in 11. Only 10 of the lower ones were converged saddles that lead to the products, and those were at most 0.5 eV lower.", "As a test of the program alone, VASP made r²SCAN+rVV10 single points on the same structures for 1099 steps of smaller fragments without spin. Its barriers differed from our DFT code's by a mean 0.004 eV (0.6% of their mean size), and by at most 0.03."], "outcome": "The top is a saddle that was converged on DFT's forces, with a negative curvature along its mode. DFT relaxations from its two sides gave the structures before and after it. Those could stop at 0.05 eV/Å, so either may be a shelf and no true minimum.", "top_above_the_reactants_eV": {"rev-vdW-DF2": 1.56, "r²SCAN+rVV10": 1.65, "optB88-vdW": 1.56, "RPBE": 1.57, "range": "0.09 eV, 6% of their mean size (0.09 eV without RPBE)"}, "reaction_energy_eV": {"rev-vdW-DF2": 0.56, "r²SCAN+rVV10": 0.62, "optB88-vdW": 0.49, "RPBE": 0.51, "range": "0.13 eV, 24% of their mean size (0.13 eV without RPBE)", "signs": "agree"}, "rates": {"about": "By transition-state theory, at kT/h over the highest in free energy of the top and the two sides, with no tunnelling, diffusion or count of equivalent paths. Where two fragments meet, a constant is per site, and is to be multiplied by both coverages. The adsorbate's atoms vibrate harmonically on a rigid slab, with imaginary modes and those under 50 cm⁻¹ raised to that, which understates the entropy of what is loosely bound.", "°C": [200, 300, 400], "forward": {"rev-vdW-DF2_zero_point_change_to_the_top_eV": -0.16, "rev-vdW-DF2_prefactor_over_the_top_at_300_°C_per_s": "9.3e+12", "log10_rate_constant_per_s": {"rev-vdW-DF2": [-1.9, 0.7, 2.6], "r²SCAN+rVV10": [-3.0, -0.1, 1.9], "optB88-vdW": [-1.9, 0.7, 2.6], "RPBE": [-2.1, 0.6, 2.5], "range": [1.1, 0.8, 0.7], "range_without_RPBE": [1.1, 0.8, 0.7]}}, "backward": {"rev-vdW-DF2_zero_point_change_to_the_top_eV": -0.06, "rev-vdW-DF2_prefactor_over_the_top_at_300_°C_per_s": "1.1e+13", "log10_rate_constant_per_s": {"rev-vdW-DF2": [3.0, 4.8, 6.0], "r²SCAN+rVV10": [2.5, 4.4, 5.7], "optB88-vdW": [2.3, 4.2, 5.5], "RPBE": [2.3, 4.2, 5.6], "range": [0.7, 0.6, 0.5], "range_without_RPBE": [0.7, 0.6, 0.5]}}}, "in_rev-vdW-DF2": {"apart": {"CH3CH*": "C to 1 Ni and 1 Si", "CH3C*": "C to 1 Ni and 2 Si", "H*": "H to 1 Si"}, "along_the_path": {"before": {"eV_against_the_top_on_the_structures_mesh": -1.58, "parting_C1–H2_Å": 1.1, "bonded": "C to 1 Ni and 1 Si"}, "top": {"eV_against_the_top_on_the_structures_mesh": 0.0, "parting_C1–H2_Å": 1.86, "bonded": "C to 1 Ni and 1 Si; H to 1 Si"}, "after": {"eV_against_the_top_on_the_structures_mesh": -1.05, "parting_C1–H2_Å": 3.13, "bonded": "C to 1 Ni and 2 Si; H to 1 Si"}}, "at_the_top": {"bonds_to_the_slab_Å": {"C1–Si(s)": [1.84], "C1–Ni(s)": [1.99], "H2–Si(s)": [1.57]}, "own_bonds_Å": {"C1–C3": 1.5, "C3–H4": 1.1, "C3–H5": 1.1, "C3–H6": 1.1}, "bader_charge_e": -1.32, "bader_charges_e": {"C1": -0.96, "H2": -0.46, "C3": 0.04, "H4": 0.01, "H5": 0.02, "H6": 0.02}, "work_function_eV": {"clean": 4.74, "with_it": 4.5}, "d_band_centre_of_the_bonded_atoms_when_clean_eV": -2.67, "largest_move_of_a_slab_atom_Å": 0.17, "wavenumbers_cm-1": "819i 117 168 249 278 358 461 655 932 1002 1098 1337 1399 1415 1728 2896 2946 2969", "structure_Å": "C1 0.00 0.00 1.11; H2 0.03 1.83 1.45; C3 0.60 -0.34 2.44; H4 1.52 0.22 2.65; H5 -0.12 -0.14 3.26; H6 0.85 -1.41 2.50; Ni(s) 0.71 0.18 -0.74; Si(s) -1.33 -0.82 0.14; Si(s) 0.56 2.39 0.08"}}, "run_times": ["a search for a fragment's poses with the learned potential PET-MAD (114 atoms): 366 s on 16 vCPUs (AMD EPYC).", "a search for a step's saddles with the learned potential PET-MAD (114 atoms): 1,735 s on 16 vCPUs (AMD EPYC).", "rev-vdW-DF2 search for a saddle and its ends in our DFT code, with the learned potential PET-MAD choosing the steps, 2 runs (114 atoms): 662 to 1,139 s each on 16 vCPUs (AMD EPYC).", "rev-vdW-DF2 relaxation of a slab in our DFT code (108 atoms): 33 s on 16 vCPUs (AMD EPYC).", "rev-vdW-DF2 single point on a slab in our DFT code, with a search for lower electronic states, 3 runs (108 to 114 atoms): 26 to 489 s each on 16 vCPUs (AMD EPYC).", "r²SCAN+rVV10 single point on a slab in our DFT code, with a search for lower electronic states, 2 runs (108 to 114 atoms): 128 to 198 s each on 16 vCPUs (AMD EPYC).", "optB88-vdW single point on a slab in our DFT code, with a search for lower electronic states, 2 runs (108 to 114 atoms): 47 to 84 s each on 16 vCPUs (AMD EPYC).", "RPBE single point on a slab in our DFT code, with a search for lower electronic states, 2 runs (108 to 114 atoms): 45 to 71 s each on 16 vCPUs (AMD EPYC).", "searches for saddles and their ends with a learned potential, and not DFT (114 atoms): 20 s on one shared H100.", "rev-vdW-DF2 force constants of an adsorbate by finite differences in our DFT code (114 atoms): 961 s on 16 vCPUs (AMD EPYC)."]}